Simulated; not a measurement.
{"material": "amorphous Si₀.₆Hf₀.₄O₂ on InGaAs₂", "family": "amorphous insulators on silicon, germanium and other cubic channels", "design": {"channel": "InGaAs2", "host": "Si", "guest": "Hf", "share": 0.4, "nitrogen": 0}, "what": "one cell of amorphous Si₀.₆Hf₀.₄O₂", "formula": "Hf14O70Si21", "method": "Quenched from the melt with the learned potential PET-MAD, which also gave the vibrations, and relaxed with its cell in r²SCAN (our DFT code). The gap with vibrations is from one snapshot, so its difference from the gap at rest is noisy. A gap is at Γ. It passes over one filled level for every 20 anions, and up to as many empty ones that are spread over fewer than ten atoms. The optical permittivity is from r²SCAN in VASP.", "check_against_measurements": {"summary": "This method failed its check, against internal photoemission from one group on 12 channels and photoemission from seven groups on silicon. Between channels, a change in the insulator's conduction edge over the channel's valence edge was 0.68 eV off (root mean square), where 0.5 was allowed and predicting no change gives 0.70. A change of insulator was 0.69 eV off for electrons, against 0.64, and 0.87 for holes, against 0.92. Without silica, both were about twice as far off as predicting no change. Against internal photoemission, the conduction edges of insulators other than silica lay 0.5 eV too low on silicon, on average, and 0.5 eV too high on germanium. Barriers for holes were 0.7 eV too high on average, and Al₂O₃'s and HfO₂'s on silicon 0.9 to 2.3 eV too high. Nine of the alloy channels weren't compared, SiGe among them. The channel's gap, which the barrier for electrons subtracts, is unchecked, as are the density, the permittivity and the bonds.", "properties": {}}, "caveats": ["By our own rule, a cell is partly crystallised if its cations' strongest Bragg peak is over half a perfect crystal's. Glassy ones have 0.15 to 0.4 of it, and some lie between.", "The hybrid's gaps of these glasses can miss those of real films by about 2 eV either way. Silica's is 9.9 eV against a measured 8.9 (Afanas'ev and Stesmans, 2000)."], "quench_ps": 13.8, "partly_crystallised": false, "density_g_cm3": 4.577, "optical_permittivity_zz": 2.657, "gap_ev": {"r2scan": 5.285, "hse06": 6.443, "dielectric_dependent_pbe0": 8.482, "dielectric_dependent_pbe0_with_vibrations": 8.286}, "cations": {"Hf": {"anions_around": 6.143, "median_bond_angstrom": 2.108}, "Si": {"anions_around": 4.0, "median_bond_angstrom": 1.621}}, "largest_force_left_ev_angstrom": 0.045, "structure_from_learned_potential": {"lattice_angstrom": [[11.727, 0.0, 0.0], [0.0, 11.727, 0.0], [0.0, 0.0, 11.727]], "sites_fractional": [["Hf", 0.4361, 0.7466, 0.7805], ["O", 0.1493, 0.8103, 0.8807], ["O", 0.5558, 0.3013, 0.6547], ["Hf", 0.9918, 0.1782, 0.3974], ["O", 0.5598, 0.6737, 0.8649], ["O", 0.365, 0.3172, 0.9357], ["O", 0.9251, 0.6559, 0.2734], ["O", 0.8966, 0.2461, 0.2775], ["O", 0.4816, 0.9663, 0.1311], ["O", 0.9411, 0.5299, 0.9082], ["O", 0.2174, 0.1637, 0.0411], ["O", 0.4217, 0.7501, 0.2159], ["O", 0.3193, 0.3198, 0.258], ["O", 0.9495, 0.1082, 0.7961], ["Si", 0.4598, 0.2245, 0.9653], ["Hf", 0.6037, 0.697, 0.5067], ["Si", 0.4708, 0.6388, 0.2766], ["O", 0.9641, 0.5085, 0.4496], ["Hf", 0.7738, 0.6022, 0.2274], ["Si", 0.781, 0.3144, 0.247], ["O", 0.1009, 0.0024, 0.6818], ["Hf", 0.8236, 0.9358, 0.472], ["Si", 0.4344, 0.0351, 0.7781], ["O", 0.3402, 0.392, 0.678], ["O", 0.9084, 0.3156, 0.7562], ["O", 0.773, 0.0806, 0.4044], ["O", 0.9446, 0.2072, 0.5573], ["Si", 0.7013, 0.2186, 0.0126], ["O", 0.4276, 0.113, 0.8897], ["O", 0.1045, 0.1025, 0.2732], ["O", 0.3241, 0.0422, 0.6946], ["O", 0.8635, 0.8566, 0.328], ["Si", 0.61, 0.1714, 0.6342], ["Hf", 0.1555, 0.9612, 0.3769], ["O", 0.8782, 0.9639, 0.6287], ["Si", 0.8484, 0.2586, 0.6373], ["O", 0.1938, 0.5018, 0.2996], ["O", 0.7861, 0.6847, 0.8579], ["O", 0.794, 0.6085, 0.065], ["Si", 0.2893, 0.449, 0.2169], ["Hf", 0.0077, 0.4932, 0.7598], ["O", 0.2552, 0.7803, 0.6747], ["Hf", 0.2002, 0.3213, 0.9793], ["Si", 0.8727, 0.6399, 0.9565], ["Si", 0.5483, 0.0845, 0.1454], ["Si", 0.6737, 0.6266, 0.8066], ["O", 0.0844, 0.8055, 0.3625], ["Si", 0.4455, 0.3681, 0.5908], ["O", 0.9962, 0.0086, 0.4338], ["O", 0.3909, 0.2926, 0.4905], ["Si", 0.2037, 0.0859, 0.6443], ["Si", 0.0246, 0.8486, 0.9275], ["Hf", 0.1344, 0.0462, 0.1142], ["Si", 0.2095, 0.3526, 0.7003], ["O", 0.737, 0.3011, 0.1168], ["O", 0.451, 0.6638, 0.4148], ["O", 0.9595, 0.7427, 0.9874], ["O", 0.9175, 0.7217, 0.4908], ["O", 0.8824, 0.5501, 0.6526], ["O", 0.4484, 0.9056, 0.8184], ["O", 0.7967, 0.4478, 0.266], ["O", 0.7417, 0.578, 0.4835], ["O", 0.0373, 0.9538, 0.0158], ["O", 0.0298, 0.265, 0.9482], ["O", 0.7827, 0.357, 0.5692], ["O", 0.4661, 0.1871, 0.1004], ["O", 0.3, 0.8591, 0.4118], ["O", 0.3285, 0.0612, 0.3221], ["Si", 0.8792, 0.5903, 0.5196], ["O", 0.5451, 0.0757, 0.7054], ["O", 0.6815, 0.2737, 0.3352], ["O", 0.1146, 0.4156, 0.6207], ["O", 0.5757, 0.0877, 0.2826], ["O", 0.1926, 0.2161, 0.6919], ["O", 0.4656, 0.738, 0.6113], ["O", 0.2305, 0.4386, 0.0922], ["O", 0.1301, 0.2909, 0.4123], ["O", 0.5921, 0.2637, 0.9392], ["O", 0.6813, 0.4879, 0.7971], ["O", 0.8091, 0.2069, 0.9304], ["O", 0.6114, 0.6372, 0.2793], ["O", 0.6622, 0.6523, 0.6672], ["O", 0.307, 0.6612, 0.8428], ["Hf", 0.314, 0.7275, 0.5187], ["Si", 0.6544, 0.1467, 0.3796], ["O", 0.216, 0.9198, 0.1928], ["O", 0.6767, 0.8402, 0.4853], ["O", 0.5184, 0.4836, 0.5628], ["O", 0.9545, 0.8879, 0.8164], ["Hf", 0.2879, 0.2139, 0.3808], ["O", 0.6656, 0.0962, 0.0711], ["Si", 0.1946, 0.7193, 0.7865], ["Hf", 0.1246, 0.4692, 0.4477], ["Si", 0.9297, 0.2232, 0.8677], ["Hf", 0.3755, 0.9084, 0.2463], ["O", 0.2052, 0.0863, 0.5044], ["O", 0.7431, 0.1728, 0.6716], ["O", 0.4077, 0.5255, 0.2287], ["O", 0.1618, 0.3999, 0.8225], ["Hf", 0.678, 0.4693, 0.6306], ["O", 0.2207, 0.5943, 0.5091], ["O", 0.0951, 0.6331, 0.7495], ["Si", 0.9561, 0.7596, 0.3565], ["Si", 0.9688, 0.991, 0.7266], ["O", 0.5878, 0.1459, 0.5003]]}, "structure_after_r2scan": {"lattice_angstrom": [[11.566, -0.511, -0.223], [-0.511, 11.696, -0.19], [-0.223, -0.19, 11.317]], "sites_fractional": [["Hf", 0.4311, 0.7497, 0.7956], ["O", 0.154, 0.8165, 0.8853], ["O", 0.5667, 0.2945, 0.6357], ["Hf", 0.9795, 0.1664, 0.3518], ["O", 0.5521, 0.6775, 0.8807], ["O", 0.37, 0.3428, 0.9172], ["O", 0.9783, 0.598, 0.3619], ["O", 0.8724, 0.2316, 0.2433], ["O", 0.3926, 0.9996, 0.0933], ["O", 0.9405, 0.5389, 0.9485], ["O", 0.2042, 0.1971, 0.0305], ["O", 0.4698, 0.785, 0.226], ["O", 0.3147, 0.3493, 0.2483], ["O", 0.9605, 0.1125, 0.7978], ["Si", 0.4517, 0.2446, 0.943], ["Hf", 0.5949, 0.6779, 0.5218], ["Si", 0.4837, 0.6605, 0.2804], ["O", 0.9879, 0.4805, 0.5573], ["Hf", 0.7947, 0.6017, 0.2969], ["Si", 0.7631, 0.3071, 0.2341], ["O", 0.0974, 0.003, 0.674], ["Hf", 0.8224, 0.9205, 0.4606], ["Si", 0.4252, 0.0351, 0.7713], ["O", 0.3728, 0.3915, 0.6788], ["O", 0.8975, 0.3086, 0.7329], ["O", 0.7491, 0.0442, 0.3726], ["O", 0.9338, 0.205, 0.5173], ["Si", 0.6863, 0.2159, 0.9896], ["O", 0.3986, 0.1262, 0.8741], ["O", 0.1089, 0.0971, 0.2526], ["O", 0.3211, 0.0294, 0.671], ["O", 0.8761, 0.7757, 0.3691], ["Si", 0.6032, 0.1607, 0.6135], ["Hf", 0.1568, 0.965, 0.3693], ["O", 0.8742, 0.9586, 0.6237], ["Si", 0.8424, 0.2564, 0.6001], ["O", 0.1965, 0.5268, 0.2883], ["O", 0.7741, 0.6742, 0.9102], ["O", 0.828, 0.6287, 0.1328], ["Si", 0.2876, 0.4753, 0.2036], ["Hf", 0.9965, 0.4786, 0.8002], ["O", 0.2542, 0.7764, 0.6858], ["Hf", 0.2032, 0.3414, 0.9531], ["Si", 0.8786, 0.6481, 0.0021], ["Si", 0.5073, 0.0908, 0.1123], ["Si", 0.6627, 0.6208, 0.8323], ["O", 0.1149, 0.8018, 0.4253], ["Si", 0.4602, 0.3663, 0.5755], ["O", 0.9821, 0.9915, 0.3968], ["O", 0.4016, 0.2878, 0.4702], ["Si", 0.2047, 0.0893, 0.637], ["Si", 0.0383, 0.8607, 0.9392], ["Hf", 0.2089, 0.0553, 0.1145], ["Si", 0.2339, 0.3515, 0.672], ["O", 0.7186, 0.3072, 0.0973], ["O", 0.4371, 0.6731, 0.4155], ["O", 0.9689, 0.7625, 0.012], ["O", 0.9634, 0.7063, 0.5662], ["O", 0.8571, 0.5407, 0.708], ["O", 0.4439, 0.9148, 0.8279], ["O", 0.7864, 0.4364, 0.2836], ["O", 0.7713, 0.5787, 0.5018], ["O", 0.082, 0.9715, 0.0214], ["O", 0.0158, 0.3193, 0.9174], ["O", 0.7741, 0.3568, 0.5492], ["O", 0.4611, 0.2146, 0.0856], ["O", 0.3241, 0.8926, 0.4245], ["O", 0.3166, 0.0912, 0.2944], ["Si", 0.8992, 0.5779, 0.5766], ["O", 0.5418, 0.0782, 0.7053], ["O", 0.662, 0.2414, 0.3105], ["O", 0.1939, 0.3682, 0.5378], ["O", 0.5431, 0.0514, 0.2514], ["O", 0.2108, 0.2149, 0.7023], ["O", 0.4601, 0.73, 0.623], ["O", 0.2281, 0.4621, 0.071], ["O", 0.0977, 0.3007, 0.3518], ["O", 0.5867, 0.264, 0.9055], ["O", 0.6557, 0.4812, 0.8176], ["O", 0.8012, 0.199, 0.9177], ["O", 0.6203, 0.6366, 0.3181], ["O", 0.6648, 0.6472, 0.6878], ["O", 0.2991, 0.6617, 0.8618], ["Hf", 0.3043, 0.7421, 0.5199], ["Si", 0.6361, 0.1141, 0.3561], ["O", 0.2189, 0.8998, 0.2146], ["O", 0.6765, 0.8234, 0.4915], ["O", 0.5396, 0.4846, 0.5479], ["O", 0.957, 0.8939, 0.8273], ["Hf", 0.2646, 0.2393, 0.3648], ["O", 0.6287, 0.093, 0.0422], ["Si", 0.1893, 0.7153, 0.7979], ["Hf", 0.1102, 0.4754, 0.4292], ["Si", 0.9197, 0.2285, 0.8511], ["Hf", 0.3877, 0.9223, 0.2646], ["O", 0.1951, 0.1029, 0.4932], ["O", 0.7413, 0.1586, 0.6367], ["O", 0.4111, 0.5574, 0.2056], ["O", 0.1663, 0.4116, 0.7781], ["Hf", 0.6893, 0.4632, 0.6482], ["O", 0.2088, 0.6017, 0.5118], ["O", 0.0825, 0.6228, 0.7669], ["Si", 0.9937, 0.7252, 0.4275], ["Si", 0.9693, 0.9899, 0.729], ["O", 0.5681, 0.1157, 0.4784]]}, "run_times": ["r²SCAN and HSE06 on the channel's crystal in our DFT code (8 atoms): 279 s on 16 vCPUs (AMD EPYC).", "melt, quench and vibrations of the glass with PET-MAD, 6 runs (105 atoms): 2,410 to 2,754 s each on 4 vCPUs (AMD EPYC).", "r²SCAN relaxation of the glass in our DFT code, 6 runs (105 atoms): 123 to 707 s each on 16 vCPUs (AMD EPYC, Intel Xeon).", "levels of the glass in our DFT code, once with HSE06 and twice with dielectric-dependent PBE0, 6 runs (105 atoms): 325 to 522 s each on 16 vCPUs (AMD EPYC).", "melt and quench of the insulator on the channel with PET-MAD, 10 runs (250 atoms): 879 to 1,473 s each on 16 vCPUs (AMD EPYC, Intel Xeon).", "r²SCAN relaxation of the stack in our DFT code, 10 runs (250 atoms): 295 to 1,118 s each on 16 vCPUs (AMD EPYC, Intel Xeon)."]}